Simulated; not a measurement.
{"title": "HCl breaking the Si–Ge back bond of (*Ge)(*GeCl)(*Si)SiCl, on Si₀.₅Ge₀.₅(100)-(2×1), with one Cl on each dimer atom", "sort": "cleavage of a back bond", "process": "chemical etching, by neutral molecules or atoms in a vacuum, with no ions, light or solvent", "equation": "(*Ge)(*GeCl)(*Si)SiCl + HCl(g) → (*GeCl)(*Si)SiCl₂ + *GeH", "notation": "A star marks an atom that is bound to the rest of the solid, a dot a dangling bond, and (g) one molecule or atom in the gas.", "surface": "Si₀.₅Ge₀.₅(100)-(2×1), with one Cl on each dimer atom.", "molecules": ["HCl, hydrogen chloride"], "series": [{"series": "A molecule breaks one of a surface atom's bonds (the proton's relay: none; the surface: Si₀.₅Ge₀.₅(100)-(2×1), with one Cl on each dimer atom; the site: 1; the bond: to *Ge (a back bond); the atom's end groups: Cl; the atom's bonds to the solid: 3)", "what_changes": "the etchant", "here": "HCl"}, {"series": "A molecule breaks one of a surface atom's bonds (the etchant: HCl; the proton's relay: none; the surface: Si₀.₅Ge₀.₅(100)-(2×1), with one Cl on each dimer atom; the site: 1; the atom's end groups: Cl; the atom's bonds to the solid: 3; the kind of bond: one to the solid)", "what_changes": "the bond", "here": "to *Ge (a back bond)"}, {"series": "A molecule breaks one of a surface atom's bonds (the etchant: HCl; the proton's relay: none; the atom's end groups: Cl; the atom's bonds to the solid: 3; the kind of bond: one to the solid)", "what_changes": "the surface and its site, and where an atom has unlike bonds the one that breaks", "here": "Si₀.₅Ge₀.₅(100)-(2×1), with one Cl on each dimer atom; site 1; (*Ge)(*GeCl)(*Si)SiCl; bond to *Ge (a back bond)"}, {"series": "A molecule breaks one of a surface atom's bonds (the etchant: HCl; the proton's relay: none; the surface: Si₀.₅Ge₀.₅(100)-(2×1), with one Cl on each dimer atom; the site: 1; the atom's end groups at first: Cl; the kind of bond: one to the solid; the earlier steps' gas: HCl)", "what_changes": "the number of earlier steps on that atom, and where an atom has unlike bonds the one that breaks", "here": "0, (*Ge)(*GeCl)(*Si)SiCl, bond to *Ge (a back bond)"}, {"series": "A molecule breaks one of a surface atom's bonds (the etchant: HCl; the proton's relay: none; the surface: Si₀.₅Ge₀.₅(100)-(2×1), with one Cl on each dimer atom; the site: 1; the atom's end groups at first: Cl; the kind of bond: one to the solid; the earlier steps' gas: Cl₂)", "what_changes": "the number of earlier steps on that atom, and where an atom has unlike bonds the one that breaks", "here": "0, (*Ge)(*GeCl)(*Si)SiCl, bond to *Ge (a back bond)"}, {"series": "A molecule breaks one of a surface atom's bonds (the etchant: HX; the proton's relay: none; the surface: Si₀.₅Ge₀.₅(100)-(2×1), with one X on each dimer atom; the site: atom 49, (*Ge)(*GeX)(*Si)SiX; the bond: to *Ge (a back bond); the atom's end groups: X; the atom's bonds to the solid: 3)", "what_changes": "the halogen X", "here": "Cl"}], "method": {"slab": "The slab was cut from the bulk crystal, with 7 atomic layers and an H-capped back. The lowest 2 layers and their H are held. For this record DFT relaxed all but the 32 held atoms of the slab's 80 (Ge₂₈Si₂₈H₁₆Cl₈), in a periodic cell of 11.07 by 11.07 Å at 90° (1.22 nm²) that is 27.5 Å high.", "dft": "Plane-wave PAW DFT, with a cutoff of 510 eV (around which the plane waves fade out), a 2×2 mesh of k-points shifted from Γ by 0.5 and 0.5 of a step, Gaussian smearing of 0.01 eV and a dipole correction. Each gas is one molecule in a box, at the same cutoff. Structures were converged on r²SCAN+rVV10's own forces, to 0.03 eV/Å unless a doubt says otherwise, by our optimiser, in which a learned potential only chooses the next point. Each energy is then a single point with a search for lower electronic states, magnetic ones included. The values in HSE06-D3(BJ), rev-vdW-DF2, RPBE and ωB97M-V are such single points on r²SCAN+rVV10's structures, and not those methods' own minima or saddles. RPBE has no dispersion term, so can put a state that dispersion binds, as it does a large adsorbed molecule, far too high.", "search": "Paths were searched with the potential PET-MAD (PET-MAD-S 1.6, learned from r²SCAN without spin), with D3(BJ) added. From 1 choice of reacting atoms it relaxed 95 poses with the bonds half made, tried to climb from 1 of them to saddles, and drove the bonds from 10 other starts, and found 11 paths, repeats included. 4 of the lowest paths were then tried in DFT. The record gives one that runs downhill from the gas if there is one, and otherwise the lowest, preferring those without side reactions. Each saddle has a negative curvature in DFT, and was followed down on both sides. A lower path, or another reaction altogether, may exist. Any barrier between the gas and the path's start wasn't searched for in DFT. Beside those counts, a second search from 21 new starts, with another learned potential, offered DFT two further paths. The lowest product was also sought by a second search, from new starts.", "zero_point_terms": "They are harmonic, from the vibrations of 10 atoms at and around the reacting bonds, with all the others held.", "warnings": "The optimiser's points go through the program's interface for dynamics, which can warn of a trajectory's energy whenever the search jumps to an unrelated structure. A real change of electronic state at a given structure shows against its single point, and is then listed as a doubt."}, "known_errors": ["Where 17 saddles from the same search were set against experiments, mostly for small molecules on silicon and metals, r²SCAN+rVV10's energy from the gas was off by 0.38 eV on average (70% of their mean size), and too low in 16. Against seven measured activation energies of eliminations from silanes, halodisilanes and germanes in the gas, r²SCAN+rVV10 with zero-point terms was off by 0.18 eV on average (8%), and missed our mark on the changes between like reactions (0.28 eV off, or about 100% of their mean size). On those molecules ωB97M-V (7%) and CCSD(T) (5%) met our marks. The highest step of one atom's removal didn't predict the measured activation energies of eight whole etches of Si and SiO₂, and missed our mark. Three of those, all by halogens or their atoms, had a stage for which no path to a stable product was found, and the other five were off by 0.8 eV on average (about 80%).", "In a random 44 steps with a whole barrier, a harder search from another seed moved that by a mean 0.04 eV (3%), and lowered no highest saddle by over 0.05 eV, but in two it found only a barrier 0.3 or 0.5 eV (5 or 48%) higher. Of eight with a partial or stray path, it lowered one by 1.05 eV (75% of those barriers' mean). Of 11 with no barrier, it gave a saddle in one. ", "Energies are electronic ones, extrapolated to no smearing, with no zero-point, thermal or entropy terms and no spin–orbit coupling. They hold for this slab and coverage, and the slab's size wasn't varied for this case."], "doubts": ["The alloy is one random arrangement, with each layer half Ge and every dimer Si–Ge, whereas Ge gathers at a real face."], "reacting_bonds": {"mechanism_searched": "The reacting Si atom gains Cl, and the Ge atom from which it parts gains H.", "site_and_mechanism": "directly", "bonds_to_form": ["Si49–Cl81", "Ge41–H82"], "bonds_to_break": ["Cl81–H82", "Si49–Ge41"]}, "outcome": "One saddle was found on the path.", "values": [{"quantity": "barrier", "definition": "The energy of the saddle less that of the adsorbed complex. The path itself starts 0.16 eV above the latter, and no barrier between those two was calculated.", "eV": {"r²SCAN+rVV10": 1.62, "HSE06-D3(BJ)": 1.69, "rev-vdW-DF2": 1.51, "RPBE": 2.17, "ωB97M-V": 1.8}, "agreement": "The slab's 4 methods with dispersion span 0.29 eV, or 18% of r²SCAN+rVV10's value.", "zero_point_term_to_add_eV": {"r²SCAN+rVV10": -0.06}}, {"quantity": "saddle's energy from the gas", "definition": "The energy of the saddle less that of the reactants apart. It's negative where the saddle lies below the gas's level.", "eV": {"r²SCAN+rVV10": 1.45, "HSE06-D3(BJ)": 1.51, "rev-vdW-DF2": 1.36, "RPBE": 2.22, "ωB97M-V": 1.64}, "agreement": "The slab's 4 methods with dispersion agree on the sign, and span 0.28 eV, or 19% of r²SCAN+rVV10's value. RPBE, without dispersion, has the same sign as r²SCAN+rVV10.", "zero_point_term_to_add_eV": {"r²SCAN+rVV10": -0.03}}, {"quantity": "reverse barrier", "definition": "The energy of the saddle less that of the path's end.", "eV": {"r²SCAN+rVV10": 1.25, "HSE06-D3(BJ)": 1.23, "rev-vdW-DF2": 1.09, "RPBE": 1.2, "ωB97M-V": 1.5}, "agreement": "The slab's 4 methods with dispersion span 0.41 eV, or 33% of r²SCAN+rVV10's value.", "zero_point_term_to_add_eV": {"r²SCAN+rVV10": -0.08}}, {"quantity": "largest rise", "definition": "Each method's own largest rise from one state to a later one, between the reactants and the products, among the states that it calculated. In r²SCAN+rVV10 it's from the adsorbed complex to the saddle.", "eV": {"r²SCAN+rVV10": 1.62, "HSE06-D3(BJ)": 1.69, "rev-vdW-DF2": 1.51, "RPBE": 2.22, "ωB97M-V": 1.8}, "agreement": "The slab's 4 methods with dispersion span 0.29 eV, or 18% of r²SCAN+rVV10's value.", "zero_point_term_to_add_eV": {"r²SCAN+rVV10": -0.06}}, {"quantity": "adsorption energy", "definition": "The energy of the adsorbed complex less that of the reactants apart. It's negative where the gas binds, before it reacts. Only places near the reacting sites were searched.", "eV": {"r²SCAN+rVV10": -0.17, "HSE06-D3(BJ)": -0.17, "rev-vdW-DF2": -0.15, "RPBE": 0.06, "ωB97M-V": -0.16}, "agreement": "The slab's 4 methods with dispersion agree on the sign, and span 0.02 eV, or 12% of r²SCAN+rVV10's value. RPBE, without dispersion, has the opposite sign to r²SCAN+rVV10.", "zero_point_term_to_add_eV": {"r²SCAN+rVV10": 0.03}}, {"quantity": "reaction energy", "definition": "The energy of the path's end less that of the reactants apart. It's negative where the step releases energy. The product is the minimum in which this path ends, and may not be the lowest.", "eV": {"r²SCAN+rVV10": 0.2, "HSE06-D3(BJ)": 0.28, "rev-vdW-DF2": 0.27, "RPBE": 1.02, "ωB97M-V": 0.14}, "agreement": "The slab's 4 methods with dispersion agree on the sign, and span 0.14 eV, or 70% of r²SCAN+rVV10's value. RPBE, without dispersion, has the same sign as r²SCAN+rVV10.", "zero_point_term_to_add_eV": {"r²SCAN+rVV10": 0.05}}], "rate_constants": {"about": "log₁₀ of rates in s⁻¹ over one saddle at one site, by harmonic transition-state theory. Each takes its method's energies, and r²SCAN+rVV10's quantum vibrations of the atoms that the zero-point terms cover, with those under 50 cm⁻¹ raised to that. The spread is that of the methods with dispersion. It isn't the whole error, since tunnelling, other paths, anharmonic motion and the other atoms' entropy are left out. None is given where a barrier is too low for the theory, or from a molecule that the method binds by under 3kT. They haven't been checked against measurements, and aren't rates of growth or etching.", "tables": [{"of": "From the gas over the saddle. It's for a free site and an ideal gas at 1 Torr, and holds while adsorbed molecules mostly desorb again. None is given where they would mostly fill the site.", "rates": [{"celsius": 25, "log10_per_second": {"r²SCAN+rVV10": -21.2, "HSE06-D3(BJ)": -22.3, "rev-vdW-DF2": -19.8, "RPBE": -34.3, "ωB97M-V": -24.5}, "spread_in_decades": 4.7}, {"celsius": 250, "log10_per_second": {"r²SCAN+rVV10": -10.9, "HSE06-D3(BJ)": -11.5, "rev-vdW-DF2": -10.1, "RPBE": -18.4, "ωB97M-V": -12.8}, "spread_in_decades": 2.7}, {"celsius": 600, "log10_per_second": {"r²SCAN+rVV10": -5.3, "HSE06-D3(BJ)": -5.7, "rev-vdW-DF2": -4.8, "RPBE": -9.8, "ωB97M-V": -6.4}, "spread_in_decades": 1.6}]}, {"of": "From the adsorbed complex over the saddle. The molecule can desorb instead, so this doesn't rank gases by how readily they react.", "rates": [{"celsius": 25, "log10_per_second": {"r²SCAN+rVV10": -14.9, "HSE06-D3(BJ)": -16.0, "rev-vdW-DF2": -13.0, "RPBE": null, "ωB97M-V": -17.9}, "spread_in_decades": 4.9}, {"celsius": 250, "log10_per_second": {"r²SCAN+rVV10": -3.7, "HSE06-D3(BJ)": -4.4, "rev-vdW-DF2": null, "RPBE": null, "ωB97M-V": null}}]}, {"of": "Backwards from the path's end over the saddle.", "rates": [{"celsius": 25, "log10_per_second": {"r²SCAN+rVV10": -6.9, "HSE06-D3(BJ)": -6.6, "rev-vdW-DF2": -4.3, "RPBE": -6.1, "ωB97M-V": -11.2}, "spread_in_decades": 6.9}, {"celsius": 250, "log10_per_second": {"r²SCAN+rVV10": 1.8, "HSE06-D3(BJ)": 2.0, "rev-vdW-DF2": 3.3, "RPBE": 2.2, "ωB97M-V": -0.7}, "spread_in_decades": 4.0}, {"celsius": 600, "log10_per_second": {"r²SCAN+rVV10": 6.4, "HSE06-D3(BJ)": 6.5, "rev-vdW-DF2": 7.3, "RPBE": 6.7, "ωB97M-V": 5.0}, "spread_in_decades": 2.3}]}]}, "notes": ["A separate search over sites and conformers found no product of this equation alone that lies more than 0.05 eV below this path's."], "states": {"about": "All of these are r²SCAN+rVV10's, unless a key names another method. An atom's number is its place in the cell, and a bonded neighbour is any atom within about 1.3 times the sum of the covalent radii, which at a saddle can be a mere contact. Energies count from the surface before the step, with any arriving gas far away. An imaginary wavenumber is from DFT's curvature along a direction that the optimiser's model gave, so its size is a lower limit. Stiff vibrations are the harmonic ones above 1300 cm⁻¹, of the atoms around the reacting bonds alone. Bader's charges are left out where their basins were doubtful, and on a slab with covalent bonds between like atoms, where their signs can mislead. Löwdin's are on another scale, and are too positive by the electrons that their orbitals miss, as their mean shows. A slab's gap and edges are those of the whole thin slab at its k-points, surface states and underside included, so they aren't the material's own. Those points omit Γ, so they can overstate even the slab's gap, and serve only to compare states. Where a molecule has no bound empty level, its LUMO is a state of its box. The dipole is the whole cell's, and is positive where its positive end is on top.", "in_order": [{"state": "the surface before the step", "is": "a minimum", "lengths_Å": {"Si49–Ge41": 2.39}, "bonded_neighbours_Å": {"Ge41": "Si49 2.39, Ge36 2.44, Ge33 2.44, Ge56 2.44", "Si49": "Cl73 2.05, Si42 2.36, Ge41 2.39, Ge52 2.47"}, "loewdin_charges_e": {"Ge41": -0.03, "Si49": 0.42, "mean of all atoms": 0.04}, "gap_eV": {"r²SCAN+rVV10": 1.48, "HSE06-D3(BJ)": 1.89}, "band_edges_from_the_vacuum_eV": {"r²SCAN+rVV10": {"highest_filled": -6.31, "lowest_empty": -4.83}, "HSE06-D3(BJ)": {"highest_filled": -6.61, "lowest_empty": -4.71}}, "dipole_e_Å": -0.9}, {"state": "the arriving gas", "is": "a molecule of HCl", "lengths_Å": {"Cl81–H82": 1.28}, "stiff_vibrations_per_cm": [2972], "bonded_neighbours_Å": {"Cl81": "H82 1.28", "H82": "Cl81 1.28"}, "loewdin_charges_e": {"Cl81": -0.19, "H82": 0.28, "mean of all atoms": 0.05}, "homo_lumo_gap_eV": {"r²SCAN+rVV10": 7.77, "HSE06-D3(BJ)": 8.29}}, {"state": "the adsorbed complex", "is": "a minimum off the path, the lowest that was found with the gas whole, which may lie at another site", "energy_eV": -0.17, "lengths_Å": {"Cl81–H82": 1.28, "H82–Cl80": 2.56, "H82–Cl73": 3.05}, "stiff_vibrations_per_cm": [2894], "bonded_neighbours_Å": {"Cl73": "Si49 2.05", "Cl80": "Ge56 2.18", "Cl81": "H82 1.28", "H82": "Cl81 1.28"}, "loewdin_charges_e": {"Cl73": -0.17, "Cl80": -0.22, "Cl81": -0.2, "H82": 0.26, "mean of all atoms": 0.04}, "gap_eV": {"r²SCAN+rVV10": 1.48, "HSE06-D3(BJ)": 1.89}, "dipole_e_Å": -1.08}, {"state": "the path's start", "is": "a minimum", "energy_eV": -0.01, "lengths_Å": {"Si49–Cl81": 3.78, "Ge41–H82": 3.36, "Cl81–H82": 1.31, "Si49–Ge41": 2.41}}, {"state": "the saddle", "is": "a saddle", "energy_eV": 1.45, "lengths_Å": {"Si49–Cl81": 2.81, "Ge41–H82": 1.76, "Cl81–H82": 1.83, "Si49–Ge41": 2.78}, "angles_deg": {"H82–Cl81–Si49": 37, "Ge41–Si49–Cl81": 76, "Cl81–H82–Ge41": 146, "Si49–Ge41–H82": 37}, "imaginary_wavenumber_per_cm": 476, "bonded_neighbours_Å": {"Ge41": "H82 1.76, Ge36 2.43, Ge56 2.44, Ge33 2.46, Si49 2.78", "Si49": "H82 1.73, Cl73 2.04, Si42 2.36, Ge52 2.45, Ge41 2.78", "Cl81": "none", "H82": "Si49 1.73, Ge41 1.76"}, "loewdin_charges_e": {"Ge41": 0.08, "Si49": 0.55, "Cl81": -0.4, "H82": 0.07, "mean of all atoms": 0.04}, "gap_eV": {"r²SCAN+rVV10": 1.49, "HSE06-D3(BJ)": 1.9}, "dipole_e_Å": -0.95}, {"state": "the path's end", "is": "a minimum", "energy_eV": 0.2, "lengths_Å": {"Si49–Cl81": 2.05, "Ge41–H82": 1.54, "Cl81–H82": 2.6, "Si49–Ge41": 3.57}, "stiff_vibrations_per_cm": [1983], "bonded_neighbours_Å": {"Ge41": "H82 1.54, Ge36 2.40, Ge33 2.40, Ge56 2.43", "Si49": "Cl81 2.05, Cl73 2.06, Si42 2.43, Ge52 2.47", "Cl81": "Si49 2.05", "H82": "Ge41 1.54"}, "loewdin_charges_e": {"Ge41": 0.1, "Si49": 0.66, "Cl81": -0.18, "H82": -0.07, "mean of all atoms": 0.04}, "gap_eV": {"r²SCAN+rVV10": 1.6, "HSE06-D3(BJ)": 2.02}, "dipole_e_Å": -0.9}]}, "structures": {"about": "Positions in Å of the reacting groups and the atoms that hold them, with the vacuum along +z. The minima and saddles are r²SCAN+rVV10's. The slab is periodic in its plane, so two bonded atoms may be printed a cell apart.", "the path's start": "Ge33 2.72 5.50 12.67; Ge36 5.51 2.80 12.39; Ge41 4.23 4.12 14.04; Si42 6.96 6.84 13.83; Si49 6.15 5.06 15.16; Ge52 7.81 3.26 15.08; Ge56 3.30 2.11 15.09; Cl73 6.06 5.58 17.14; Cl81 2.78 5.63 16.77; H82 2.67 4.35 17.01", "the saddle": "Ge33 2.70 5.52 12.61; Ge36 5.59 2.76 12.36; Ge41 4.14 3.98 13.88; Si42 7.00 6.82 13.87; Si49 6.30 5.07 15.28; Ge52 7.85 3.18 15.08; Ge56 3.24 2.11 15.15; Cl73 6.28 5.25 17.31; Cl81 4.26 6.98 15.56; H82 4.60 5.28 14.98", "the path's end": "Ge33 2.66 5.51 12.50; Ge36 5.53 2.73 12.30; Ge41 4.11 4.04 13.73; Si42 7.04 6.86 14.05; Si49 6.66 5.31 15.88; Ge52 7.82 3.23 15.21; Ge56 3.27 2.21 15.10; Cl73 7.96 5.72 17.44; Cl81 4.86 5.35 16.86; H82 5.17 5.00 14.30"}, "run_times": ["search for the step's paths with the learned potential PET-MAD and D3(BJ) (82 atoms): 571 s on 16 vCPUs (AMD EPYC).", "starts for a second search with the learned potential PET-MAD and D3(BJ) (82 atoms): 312 s on 8 vCPUs (AMD EPYC).", "searches for saddles and their ends with a learned potential, and not DFT (82 atoms): 51 s on one shared H100.", "single points on a second search's paths with the learned potential PET-MAD and D3(BJ) (82 atoms): 39 s on 4 vCPUs (AMD EPYC).", "r²SCAN+rVV10 relaxation, with the learned potential PET-MAD choosing the steps, 7 runs (80 to 82 atoms): 54 to 237 s each on 16 vCPUs (AMD EPYC, AMD EPYC 9755, Intel Xeon, Intel Xeon 6975P-C).", "r²SCAN+rVV10 single point, with a search for lower electronic states, 10 runs (80 to 82 atoms): 78 to 326 s each on 16 vCPUs (AMD EPYC, Intel Xeon).", "r²SCAN+rVV10 relaxation of a molecule in the DFT code, with the learned potential PET-MAD choosing the steps (2 atoms): 11 s on 8 vCPUs (AMD EPYC).", "r²SCAN+rVV10 single point of a molecule in the DFT code, with a search for lower electronic states (2 atoms): 14 s on 8 vCPUs (AMD EPYC).", "r²SCAN+rVV10 search for saddles and their ends in the DFT code, with the learned potential PET-MAD choosing the steps (82 atoms): 1,776 s on 16 vCPUs (AMD EPYC 9755).", "search for the lowest product with the learned potential PET-MAD and D3(BJ) (82 atoms): 248 s on 16 vCPUs (AMD EPYC).", "first guesses at the step's saddles with the learned potential PET-MAD and D3(BJ) (82 atoms): 314 s on 16 vCPUs (AMD EPYC).", "relaxations with a learned potential, and not DFT (82 atoms): 26 s on one shared H100.", "checks of the proposed structures with the learned potential PET-MAD and D3(BJ) (82 atoms): 16 s on 8 vCPUs (Intel Xeon).", "rev-vdW-DF2 single point of a molecule in the DFT code, with a search for lower electronic states (2 atoms): 8 s on 8 vCPUs (AMD EPYC).", "RPBE single point of a molecule in the DFT code, with a search for lower electronic states (2 atoms): 5 s on 8 vCPUs (AMD EPYC).", "HSE06-D3(BJ) single point of a molecule in the DFT code, with a search for lower electronic states (2 atoms): 11 s on 8 vCPUs (AMD EPYC).", "ωB97M-V single point of a molecule in the DFT code, with a search for lower electronic states (2 atoms): 29 s on 8 vCPUs (AMD EPYC).", "rev-vdW-DF2 single point, with a search for lower electronic states (80 atoms): 73 s on 16 vCPUs (AMD EPYC).", "RPBE single point, with a search for lower electronic states (80 atoms): 45 s on 16 vCPUs (AMD EPYC).", "HSE06-D3(BJ) single point, with a search for lower electronic states (80 atoms): 18 s on one H200.", "ωB97M-V single point, with a search for lower electronic states (80 atoms): 41 s on one H200.", "rev-vdW-DF2 single points on 3 structures in the DFT code, with a search for lower electronic states (82 atoms): 203 s on 16 vCPUs (AMD EPYC).", "RPBE single points on 3 structures in the DFT code, with a search for lower electronic states (82 atoms): 137 s on 16 vCPUs (AMD EPYC).", "HSE06-D3(BJ) single points on 3 structures in the DFT code, with a search for lower electronic states (82 atoms): 3,774 s on 16 vCPUs (Intel Xeon).", "ωB97M-V single points on 3 structures in the DFT code, with a search for lower electronic states (82 atoms): 8,849 s on 16 vCPUs (Intel Xeon 6975P-C).", "r²SCAN+rVV10 force constants by finite differences in the DFT code, 4 runs (80 to 82 atoms): 521 to 1,115 s each on 16 vCPUs (AMD EPYC, Intel Xeon).", "r²SCAN+rVV10 force constants by finite differences in the DFT code (2 atoms): 21 s on 8 vCPUs (AMD EPYC)."]}